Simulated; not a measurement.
{"formula": "CrOCl", "space_group": "Pmmn", "property": "the gap and the moments in HISS, a hybrid with two range separations", "method": {"name": "a middle-range hybrid, starting from the crystal as relaxed in r²SCAN+U+rVV10 (U = 1 eV on Cr)", "program": "dft", "run_in": "HISS", "in_general": "HISS has exact exchange only at middle range (Lucero et al., 2012). Spin–orbit coupling and zero-point motion are left out. Allowing for those, in our tests it usually beat HSE06 in main-group semiconductors above 1.5 eV (tetrahedral ones mostly within 0.3), copper and silver halides, and wide-gap ionic crystals, though there it stays too narrow. Narrower gaps were too wide, and transition-metal oxides' by up to 3 eV. The DFT code gives the levels and the moments, and our own scripts find the band edges among them.", "caveats": ["The authors of HISS fitted its three parameters partly to the band gaps of a small set of solids, and this crystal may have been among them."]}, "structure": {"origin_choice": 2, "cell": {"a": 3.19, "b": 3.858, "c": 7.706}, "sites": [["Cr", "2a", 0.25, 0.25, 0.1091], ["O", "2b", 0.25, 0.75, 0.0538], ["Cl", "2b", 0.25, 0.75, 0.6713]], "relaxed_in": "r²SCAN+U+rVV10 (U = 1 eV on Cr)", "starting_structure": "a calculated one from the Materials Project"}, "values": {"band_gap_by_HISS_in_eV": 4.44, "excess_of_the_least_direct_gap_over_the_band_gap_by_HISS_in_eV": 0.26}, "notes_on_the_results": {"notes": ["The DFT code calculated the crystal as relaxed in r²SCAN+U+rVV10, with no atom moved and in its magnetic order, in HISS, which has exact exchange only at middle range, on PBE: at most 36%, where two electrons are 0.8 Å apart, and none where they meet or are far apart.", "Band gap (HISS): 4.44 eV, indirect, from the zone-boundary point k = (0, 0, 0.5) to a point near k = (0.3, 0, 0.5). Both edges belong to the majority spin. The least direct gap within one spin is 4.70 eV, at the zone-boundary point k = (0, 0, 0.5). r²SCAN+U+rVV10's own gap is 1.87 eV, and its least direct gap within one spin is 2.04 eV. Here k is in the reciprocal axes of the conventional cell.", "Moments in HISS: Cr 2.49 (2.46 before) μB, with a net moment of 3.00 μB per formula unit."]}, "run_times": {"this_calculation": ["HISS single point with band energies (6 atoms, 64 k-points, bands at 2 k-points, spin-polarised): 42 s on 16 vCPUs (AMD EPYC)."]}}